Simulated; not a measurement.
{"formula": "CaAuGa", "space_group": "Pnma", "property": "surface energy and work function", "of": {"face": "(1 0 0)", "termination": "Ca, with Ga at 1.27 Å beneath it as cut"}, "method": {"name": "r²SCAN on a slab", "program": "dft", "known_error": "In our r²SCAN tests, work functions were 0.2 eV too low on average and up to 0.7 (37 faces of 16 crystals), and five elements' mean surface energies within 21% of measurement; compounds' are untested."}, "notes": ["The surface stress is rough: in our test on one face of a metal, it went from 0.8 to 1.9 N/m with the mesh and the thickness.", "The cut parts a slightly buckled plane of atoms, and a face that ends in the whole plane can have very different values.", "The cut breaks 17.2 Ca–Au (3.27 to 3.39 Å), 17.2 Ca–Ga (3.14 to 3.20 Å), 11.5 Ca–Ca (3.73 to 3.81 Å) and 5.7 Au–Ga (2.81 Å) bonds per nm², for the two new faces together.", "The slab is bare and stoichiometric. A learned potential (PET-OMat) chose its cut and starting positions, from which r²SCAN relaxed it. A reconstruction may have been missed, and no other thickness was tried.", "The values leave out spin–orbit coupling.", "The remaining notes are on the crystal's structure and ground state.", "A real form can lie above another if it is made at high pressure or temperature. DFT can also misrank two forms, as r²SCAN puts rutile above anatase, and hcp Co above bcc."], "caution": "The crystal's structure or ground state is in some doubt; see the notes after the results.", "structure": {"cell": {"a": 7.298, "b": 4.548, "c": 7.666}, "sites": [["Ca", "4c", 0.0062, 0.25, 0.1994], ["Au", "4c", 0.2956, 0.25, 0.907], ["Ga", "4c", 0.1802, 0.25, 0.5802]], "relaxed_in": "r²SCAN", "starting_structure": "a measured one from the Crystallography Open Database", "slab": {"atoms": 24, "thickness_A": 14.6, "surface_cell": {"a": 4.55, "b": 7.67, "gamma": 90.0}}}, "values": {"surface_energy_J_per_m2": 1.03, "work_function_eV": 2.55, "tensile_surface_stress_averaged_over_directions_N_per_m": 0.5, "outer_atoms_move_out_from_slab_middle_A": {"Ca": -0.23}}, "ground_state": {"method": "r²SCAN", "program": "dft", "energy_above_hull_meV_per_atom": 7, "magnetic_order": "none"}, "notes_on_the_results": {"notes": ["Another cut of this face gives 1.01 J/m², as the mean of its two sides.", "Another cut of this face gives 1.02 J/m², as the mean of its two sides.", "The remaining notes are on the crystal's structure and ground state.", "The crystal lies 7 meV per atom above another structure of this formula, one built by analogy with a form of AcAuGa, in space group Imm2."]}, "run_times": {"this_property": ["The learned potential PET-OMat, first guess at the structure, which DFT may not use (12 atoms): 15 s on 4 vCPUs (Intel Xeon).", "The learned potential PET-OMat, screening and relaxations of candidate slabs, 3 runs (at most 112 atoms): from 40 s (1 face) to 3.6 min (14 faces) on 16 vCPUs, summing to 5.5 min.", "r²SCAN relaxation in a fixed cell, 2 runs (24 atoms, cell with vacuum, 4 steps): 2.0 min (32 k-points) and 2.2 min (40 k-points) on 4 vCPUs.", "r²SCAN relaxation in a fixed cell, 3 runs (cell with vacuum): from 31 s (24 atoms, 40 k-points, 4 steps) to 3.0 min (48 atoms, 24 k-points, 5 steps) on 16 vCPUs (AMD EPYC), summing to 4.4 min.", "r²SCAN single point, 2 runs: 1.7 min (24 atoms, 72 k-points, cell with vacuum) and 2.2 min (12 atoms, 936 k-points) on 4 vCPUs (Intel Xeon).", "r²SCAN single point, 6 runs: from 15 s (12 atoms, 864 k-points) to 3.4 min (48 atoms, 48 k-points, cell with vacuum) on 16 vCPUs (AMD EPYC), summing to 7.0 min.", "r²SCAN single point (24 atoms, 96 k-points, cell with vacuum): 5 s on one H100 GPU.", "Together these used 5.1 vCPU-hours and 5 s of an H100.", "These runs were for 5 cuts of its faces together."]}}